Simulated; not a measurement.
{"formula": "Ca2GeBr6", "space_group": "P-31m", "property": "lattice thermal conductivity", "of": {"temperature_K": 300}, "method": {"name": "the phonons' Boltzmann equation with three-phonon, four-phonon and isotope scattering, and wave-like tunnelling between branches, on forces from r²SCAN+rVV10", "program": "The DFT code, phono3py 4.13 and FourPhonon 1.3, with our own scripts for the force constants", "known_error": "In our test of r²SCAN+rVV10 near 300 K on 14 crystals of layers or chains, and none of molecules, it was typically a factor of 1.4 from the measured value, and mostly too high."}, "notes": ["The crystal is taken as perfectly ordered, and any mixing of its elements on one kind of site, as in a solid solution, would usually lower the conductivity, and greatly if their masses differ widely.", "The conductivity is a mean over directions, for the perfect lattice as it is at 0 K, whether or not that survives to this temperature.", "The force constants were fitted to the forces in 100 randomly displaced supercells, with Born charges found by perturbation theory with r²SCAN.", "Across weak bonds the value is the least sure: in three layered crystals, other random supercells moved it by 11 to 24%, and the ratio of the best direction to the worst by up to 37%.", "The strongest bonds set the cubic forces' share, which says little of a loosely held atom.", "The carriers' medians are weighted by the heat that each mode carries, and that of the free path needn't be the product of the other two. These medians follow whichever modes still carry the heat, so more scattering can raise them.", "The carriers' speed along a direction is only its part that way, and the figures that name no direction are of the mean.", "Branches are counted from the lowest at each wavevector.", "The phonons' mesh has 1,331 wavevectors, and a listed mode's share of the heat is that of all its equivalent wavevectors together. The modes nearest Γ also stand for the longer waves that the mesh misses, so their shares, and those of the lowest frequencies, depend on the mesh.", "Tunnelling between branches is in the conductivity, and is left out of the shares of the heat and of the medians.", "Wavevectors q are in the reciprocal axes of the conventional cell.", "The remaining notes are on the crystal's structure and ground state.", "The gap of a halide in r²SCAN+rVV10 is typically 25 to 35% too narrow, by our tests."], "structure": {"cell": {"a": 7.189, "c": 6.266}, "sites": [["Ca", "2c", "1/3", "2/3", 0], ["Ge", "1a", 0, 0, 0], ["Br", "6k", 0.3263, 0, 0.2505]], "relaxed_in": "r²SCAN+rVV10", "starting_structure": "a calculated one from the Alexandria database"}, "values": {"conductivity_W_per_m_K": 1.4, "conductivity_by_axis_W_per_m_K": {"a": 1.8, "b": 1.8, "c": 0.51}, "isotopically_pure_conductivity_W_per_m_K": 1.4, "conductivity_in_100_nm_grains_W_per_m_K": 1.1, "conductivity_by_axis_within_one_100_nm_grain_W_per_m_K": {"a": 1.5, "b": 1.5, "c": 0.41}, "frequency_below_which_heat_is_carried_in_100_nm_grains_cm-1": {"50%": 38, "90%": 88}, "percent_of_heat_by_the_lowest_three_branches_in_100_nm_grains": 59, "lattice_thermal_diffusivity_mm2_per_s": 1.1, "isochoric_heat_capacity_MJ_per_m3_K": 1.29, "heat_carriers": {"median_free_path_nm": 13, "median_speed_km_per_s": 1.7, "median_lifetime_ps": 7.4, "percent_of_heat_capacity_that_carries_half_the_heat": 2.4}, "heat_carriers_along_the_best_direction": {"median_speed_km_per_s": 1.4, "median_lifetime_ps": 6.7, "percent_of_heat_capacity_that_carries_half_the_heat": 1.5}, "heat_carriers_along_the_worst_direction": {"median_speed_km_per_s": 0.96, "median_lifetime_ps": 12, "percent_of_heat_capacity_that_carries_half_the_heat": 0.54}, "frequency_below_which_heat_is_carried_cm-1": {"50%": 33, "90%": 76}, "percent_of_heat_by_frequency_cm-1": {"0 to 20": 25, "20 to 40": 33, "40 to 60": 23, "60 to 80": 10, "80 to 100": 2, "100 to 120": 2, "over 120": 5}, "percent_of_heat_by_branch": {"1": 18, "2": 25, "3": 23, "4": 5, "5": 10, "6": 5, "7 to 27": 15}, "modes_that_carry_the_most_heat": [{"branch": 3, "at": "q = (1/11, 0, 0)", "equivalent_wavevectors": 6, "frequency_cm-1": 16, "speed_km_per_s": 3.3, "lifetime_ps": 36, "percent_of_heat": 4.0}, {"branch": 3, "at": "q = (1/11, 0, 1/11)", "equivalent_wavevectors": 12, "frequency_cm-1": 18, "speed_km_per_s": 3.0, "lifetime_ps": 20, "percent_of_heat": 3.2}, {"branch": 2, "at": "q = (1/11, 0, 1/11)", "equivalent_wavevectors": 12, "frequency_cm-1": 11, "speed_km_per_s": 1.8, "lifetime_ps": 48, "percent_of_heat": 2.8}, {"branch": 2, "at": "q = (1/11, 0, 0)", "equivalent_wavevectors": 6, "frequency_cm-1": 10, "speed_km_per_s": 2.1, "lifetime_ps": 54, "percent_of_heat": 2.4}, {"branch": 1, "at": "q = (1/11, 0, 1/11)", "equivalent_wavevectors": 12, "frequency_cm-1": 11, "speed_km_per_s": 1.7, "lifetime_ps": 36, "percent_of_heat": 1.8}, {"branch": 1, "at": "q = (1/11, 0, 2/11)", "equivalent_wavevectors": 12, "frequency_cm-1": 13, "speed_km_per_s": 1.9, "lifetime_ps": 26, "percent_of_heat": 1.2}, {"branch": 3, "at": "q = (2/11, 0, 1/11)", "equivalent_wavevectors": 12, "frequency_cm-1": 33, "speed_km_per_s": 3.0, "lifetime_ps": 9.3, "percent_of_heat": 1.2}, {"branch": 3, "at": "q = (0, 0, 1/11)", "equivalent_wavevectors": 2, "frequency_cm-1": 11, "speed_km_per_s": 2.3, "lifetime_ps": 55, "percent_of_heat": 1.1}], "heat_capacity_weighted_anharmonic_linewidth_percent_of_frequency": 3.9, "cubic_forces_at_classical_thermal_displacements_percent_of_harmonic": 25, "four_phonon_percent_of_heat_carrying_phonons_scattering": 14, "tunnelling_percent_of_conductivity": 12}, "ground_state": {"method": "r²SCAN+rVV10", "program": "dft", "energy_above_hull_meV_per_atom": 6, "magnetic_order": "none"}, "notes_on_the_results": {"notes": ["The conductivity would be 17% higher without four-phonon scattering, and 3% lower in the relaxation-time approximation.", "Our own correction for the longest sound waves, which phono3py's mesh samples poorly, gives 6% of the conductivity.", "The grains' walls are taken to scatter every phonon. The conductivity in grains includes 0.16 W/(m K) of tunnelling, which was calculated again with the walls' scattering added to the modes' widths. The values by axis within one grain include tunnelling.", "Tunnelling isn't calculated again for the mean values without four-phonon scattering and with one isotope of each element, but is held at 0.16 W/(m K).", "By the fitted force constants, the lowest optical mode at Γ is 39 cm⁻¹, with 74% of its kinetic energy on Br and 26% on Ca; and the lowest mode of the waves that double the cell, at A, is 21 cm⁻¹, moving the atoms mostly perpendicular to c, with 74% of its kinetic energy on Br, 13% on Ge and 13% on Ca. Under 40 cm⁻¹ the fit can be off by tens of cm⁻¹, and can hide a weak instability. A mode can be low because its atoms are heavy, so these shares needn't show which atom is held most loosely.", "A separate calculation of its harmonic spectrum, by frozen waves, found no imaginary mode at its own wavevectors."]}, "run_times": {"this_property": ["Drawing of randomly displaced supercells: 1 s on 4 vCPUs (Intel Xeon).", "r²SCAN+rVV10 single point, 68 runs: from 8 s (27 atoms, 2 k-points) to 32 s (36 atoms, 4 k-points) on 4 vCPUs (Intel Xeon), summing to 22 min.", "r²SCAN+rVV10 single point, 36 runs: from 4 s (27 atoms, 2×2×2 k-mesh) to 20 s (45 atoms, 2×2×2 k-mesh) on 16 vCPUs, summing to 6.5 min.", "r²SCAN DFPT permittivity and Born charges with their ground state (9 atoms, 4×4×4 k-mesh, further k-points of its own for the field's response): 11 s on 16 vCPUs (Intel Xeon).", "phono3py and FourPhonon, phonon Boltzmann transport with three-phonon scattering and randomly sampled four-phonon processes, after a fit of force constants to given forces (9 atoms, 1,331 three-phonon q-points): 4.6 min on 16 vCPUs (AMD EPYC).", "Together these used 4.5 vCPU-hours."]}}